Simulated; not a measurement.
{"formula": "Hg2GeSiP4", "space_group": "I-4", "property": "Bader charges", "method": {"name": "r²SCAN, with Bader's analysis of the density", "program": "our DFT code", "known_error": "In our tests on over 100 crystals, our DFT code's and VASP's mean charges of an element differed by 0.01 e in the median, and by about 0.3 e at most, in perchlorates, where our DFT code's match a calculation with all the electrons."}, "notes": ["A Bader charge is not an oxidation state: in a salt it's usually smaller, and in an alloy it also counts how the atoms share the space.", "Our own script averages the atoms' charges, and gives any maximum of the density on a bond between two like atoms of a non-metal or metalloid to those atoms.", "The values leave out spin–orbit coupling."], "caution": "The crystal's structure or ground state is in some doubt; see the notes after the results.", "structure": {"cell": {"a": 5.691, "c": 10.748}, "sites": [["Hg", "2a", 0, 0, 0], ["Hg", "2c", 0, 0.5, 0.25], ["Ge", "2b", 0, 0, 0.5], ["Si", "2d", 0, 0.5, 0.75], ["P", "8g", 0.2124, 0.2562, 0.628]], "relaxed_in": "r²SCAN", "starting_structure": "a calculated one from the Open Quantum Materials Database"}, "values": {"mean_charges_e": {"Hg": 0.24, "Ge": 0.79, "Si": 2.1, "P": -0.84}, "mean_basin_volumes_Å3": {"Hg": 24.8, "Ge": 16.7, "Si": 9.1, "P": 24.7}}, "ground_state": {"method": "r²SCAN", "program": "our DFT code", "energy_above_hull_meV_per_atom": 4, "magnetic_order": "none"}, "notes_on_the_results": {"notes": ["The remaining notes are on the crystal's structure and ground state.", "Without spin–orbit coupling, a narrow gap in r²SCAN of a compound of Sb, Te, Hg or Tl can be too wide as well as too narrow."]}, "run_times": {"this_property": ["Our DFT code, r²SCAN single point with Bader charges (8 atoms, 245 k-points): 16 s on 4 vCPUs (AMD EPYC)."]}}